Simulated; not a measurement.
{"title": "NH₃(g) + H* → NH₂* + H₂(g), at a surface In atom on InN(11-20)", "sort": "exchange with a surface group", "process": "epitaxy on InN from the vapour, or its doping, pretreatment or contamination", "equation": "NH₃(g) + H* → NH₂* + H₂(g)", "surface": "InN(11-20): the unreconstructed a-plane. It is clean but for the reacting site. The site is two bonded surface atoms (In and N), which each bear H. The step takes place at the first of those two atoms. In the equation, * marks a group on the surface.", "molecules": ["ammonia"], "series": [{"series": "exchange with a surface group, as the crystal changes (reaction: NH₃(g) + H* → NH₂* + H₂(g); face: (11-20); cover of the other sites: none; other atom's group: H)", "what_changes": "the crystal", "here": "InN, at a surface In atom"}, {"series": "exchange with a surface group, as the reaction changes (crystal: InN; face: (11-20); cover of the other sites: none; other atom's group: H; at a surface In atom)", "what_changes": "the reaction", "here": "NH₃(g) + H* → NH₂* + H₂(g)"}, {"series": "exchange with a surface group, as the face changes (reaction: NH₃(g) + H* → NH₂* + H₂(g); crystal: InN; cover of the other sites: none; other atom's group: H; at a surface In atom)", "what_changes": "the face", "here": "(11-20)"}], "method": {"slab": "The slab has 5 atomic layers, and was built at the bulk's r²SCAN+rVV10 lattice constants. Its lowest layer is held, as is the underside's ending of H. The top's reconstruction and cover were chosen, and weren't tested against others. For this record DFT relaxed all but the 32 held atoms of the slab's 98 (In₄₀N₄₀H₁₈), in a periodic cell of 12.25 by 11.41 Å at 90° (1.40 nm²) that is 25 Å high.", "dft": "Plane-wave PAW DFT in our DFT code, with a cutoff of 510 eV (around which the plane waves fade out), a 2×2 mesh of k-points shifted from Γ by 0.5 and 0.5 of a step, Gaussian smearing of 0.02 eV and a dipole correction. Each gas is one molecule in a box, at the same cutoff. Structures were converged on r²SCAN+rVV10's own forces, to 0.03 eV/Å unless a doubt says otherwise, by our optimiser, in which a learned potential only chooses the next point. Each energy is then a single point with a search for lower electronic states, magnetic ones included. The values in HSE06-D3(BJ), rev-vdW-DF2, RPBE and ωB97M-V are such single points on r²SCAN+rVV10's structures, and not those methods' own minima or saddles. RPBE has no dispersion term, so can put a state that dispersion binds, as it does a large adsorbed molecule, far too high.", "search": "Paths were searched with the potential PET-MAD (PET-MAD-S 1.6, learned from r²SCAN without spin), with D3(BJ) added. From 1 choice of reacting atoms it relaxed 112 poses with the bonds half made, tried to climb from 17 of them to saddles, and drove the bonds from 10 other starts, and found 20 paths, repeats included. 5 of the lowest paths were then tried in DFT. The record gives one that runs downhill from the gas if there is one, and otherwise the lowest, preferring those without side reactions. Each saddle has a negative curvature in DFT, and was followed down on both sides. A lower path, or another reaction altogether, may exist. Any barrier between the gas and the path's start wasn't searched for in DFT.", "zero_point_terms": "They are harmonic, from the vibrations of 10 atoms at and around the reacting bonds, with all the others held. Each is for r²SCAN+rVV10's own states, and needn't suit a method whose value is between others.", "warnings": "The optimiser's points go through the program's interface for dynamics, which can warn of a trajectory's energy whenever the search jumps to an unrelated structure. A real change of electronic state at a given structure shows against its single point, and is then listed as a doubt."}, "known_errors": ["This sort of step hasn't been checked against measurements. Where 17 of our saddles' energies from the gas were set against experiments, mostly for small molecules on silicon and metals, r²SCAN+rVV10 was off by 0.38 eV on average (70% of their mean size), and too low in 16. On the same structures the error was 0.30 eV (55%) in rev-vdW-DF2, 0.28 eV (51%) in RPBE.", "In 94 random steps of this kind, a second search with two to four times the tries found a path more than 0.1 eV lower, or one with no barrier, in 6, where barriers averaged 1.0 eV. Six slower ones hadn't ended, and neither search can find a mechanism that wasn't among its routes.", "On our structures, mostly of non-metals, VASP's single points repeated 133 of r²SCAN+rVV10's barriers to 0.008 eV on average (1% of their mean size), and 159 reaction energies to 0.012 eV (1%). A finer k-mesh moved such values by under 0.01 eV on average (under 1%), and by 0.17 eV at most.", "Energies are electronic ones, extrapolated to no smearing, with no zero-point, thermal or entropy terms and no spin–orbit coupling. They hold for this slab and coverage, and the slab's size wasn't varied for this case."], "doubts": ["Some of these results are doubtful; see the notes after them."], "reacting_bonds": {"site_and_mechanism": "the molecule's H atom bonds to the surface group's H atom, and the rest of the molecule stays on the surface", "bonds_to_form": ["H100–H97"], "bonds_to_break": ["N99–H100", "In10–H97"], "pairs_that_the_search_drew_together": ["N99–In10"]}, "outcome": "One saddle was found on the path. The path's largest rise is from the adsorbed complex to the products apart.", "values": [{"quantity": "barrier, for a later part of the step", "definition": "The energy of the saddle less that of the adsorbed complex. The path itself starts 0.32 eV above the latter, and no barrier between those two was calculated.", "eV": {"r²SCAN+rVV10": 1.7, "HSE06-D3(BJ)": 1.78, "rev-vdW-DF2": 1.59, "RPBE": 1.47, "ωB97M-V": 1.82}, "agreement": "The slab's 4 methods with dispersion span 0.23 eV, or 14% of r²SCAN+rVV10's value.", "zero_point_term_to_add_eV": {"r²SCAN+rVV10": -0.17}}, {"quantity": "saddle's energy from the gas, for a later part of the step", "definition": "The energy of the saddle less that of the reactants apart. It's negative where the saddle lies below the gas's level.", "eV": {"r²SCAN+rVV10": 0.03, "HSE06-D3(BJ)": 0.11, "rev-vdW-DF2": 0.08, "RPBE": 0.46, "ωB97M-V": 0.13}, "agreement": "The slab's 4 methods with dispersion agree on the sign, and span 0.10 eV.", "zero_point_term_to_add_eV": {"r²SCAN+rVV10": -0.05}}, {"quantity": "reverse barrier, for a part of the step", "definition": "The energy of the saddle less that of the path's end.", "eV": {"r²SCAN+rVV10": 0.08, "HSE06-D3(BJ)": 0.09, "rev-vdW-DF2": 0.07, "RPBE": 0.05, "ωB97M-V": 0.15}, "agreement": "The slab's 4 methods with dispersion span 0.08 eV.", "zero_point_term_to_add_eV": {"r²SCAN+rVV10": 0.0}}, {"quantity": "largest rise", "definition": "Each method's own largest rise from one state to a later one, between the reactants and the products, among the states that it calculated. In r²SCAN+rVV10 it's from the adsorbed complex to the products apart.", "eV": {"r²SCAN+rVV10": 1.79, "HSE06-D3(BJ)": 1.87, "rev-vdW-DF2": 1.62, "RPBE": 1.47, "ωB97M-V": 1.88}, "agreement": "The slab's 4 methods with dispersion span 0.26 eV, or 15% of r²SCAN+rVV10's value.", "zero_point_term_to_add_eV": {"r²SCAN+rVV10": -0.26}}, {"quantity": "adsorption energy", "definition": "The energy of the adsorbed complex less that of the reactants apart. It's negative where the gas binds, before it reacts. Only places near the reacting sites were searched.", "eV": {"r²SCAN+rVV10": -1.67, "HSE06-D3(BJ)": -1.67, "rev-vdW-DF2": -1.51, "RPBE": -1.01, "ωB97M-V": -1.69}, "agreement": "The slab's 4 methods with dispersion agree on the sign, and span 0.18 eV, or 11% of r²SCAN+rVV10's value. RPBE, without dispersion, has the same sign as r²SCAN+rVV10.", "zero_point_term_to_add_eV": {"r²SCAN+rVV10": 0.12}}, {"quantity": "reaction energy", "definition": "The energy of the products apart less that of the reactants apart. It's negative where the step releases energy. The surface after was relaxed from this path's end, and may not be in its lowest form.", "eV": {"r²SCAN+rVV10": 0.12, "HSE06-D3(BJ)": 0.2, "rev-vdW-DF2": 0.12, "RPBE": 0.35, "ωB97M-V": 0.19}, "agreement": "The slab's 4 methods with dispersion agree on the sign, and span 0.08 eV, or 67% of r²SCAN+rVV10's value. RPBE, without dispersion, has the same sign as r²SCAN+rVV10.", "zero_point_term_to_add_eV": {"r²SCAN+rVV10": -0.15}}, {"quantity": "reaction energy to the lowest product found", "definition": "The same equation's energy, to the lowest product of a separate search over sites and conformers, which a learned potential proposed and DFT relaxed. No path to that product was calculated. This case's series take this value. In it In10 is bonded to N12, N24 and N7; In13 is bonded to N15, N99, N12 and N27; N99 is bonded to H101, H102 and In13.", "eV": {"r²SCAN+rVV10": -0.08, "HSE06-D3(BJ)": 0.03, "rev-vdW-DF2": -0.1, "RPBE": 0.19, "ωB97M-V": 0.02}, "agreement": "The slab's 4 methods with dispersion lie on both sides of zero, and span 0.13 eV. RPBE, without dispersion, has the opposite sign to r²SCAN+rVV10."}, {"quantity": "reaction energy before anything leaves", "definition": "The energy of the path's end less that of the reactants apart.", "eV": {"r²SCAN+rVV10": -0.05, "HSE06-D3(BJ)": 0.01, "rev-vdW-DF2": 0.01, "RPBE": 0.41, "ωB97M-V": -0.02}, "agreement": "The slab's 4 methods with dispersion lie on both sides of zero, and span 0.06 eV. RPBE, without dispersion, has the opposite sign to r²SCAN+rVV10.", "zero_point_term_to_add_eV": {"r²SCAN+rVV10": -0.05}}, {"quantity": "desorption energy of what leaves", "definition": "The energy of the products apart less that of the path's end. It includes the surface's relaxation afterwards, and no barrier to it was searched for.", "eV": {"r²SCAN+rVV10": 0.17, "HSE06-D3(BJ)": 0.19, "rev-vdW-DF2": 0.1, "RPBE": -0.06, "ωB97M-V": 0.2}, "agreement": "The slab's 4 methods with dispersion agree on the sign, and span 0.10 eV, or 59% of r²SCAN+rVV10's value. RPBE, without dispersion, has the opposite sign to r²SCAN+rVV10.", "zero_point_term_to_add_eV": {"r²SCAN+rVV10": -0.09}}], "notes": ["No rate is given, since the barrier or the vibrations that were calculated don't support one."], "states": {"about": "All of these are r²SCAN+rVV10's, unless a key names another method. An atom's number is its place in the cell, and a bonded neighbour is any atom within about 1.3 times the sum of the covalent radii, which at a saddle can be a mere contact. Energies count from the surface before the step, with any arriving gas far away. An imaginary wavenumber is from DFT's curvature along a direction that the optimiser's model gave, so its size is a lower limit. Stiff vibrations are the harmonic ones above 1300 cm⁻¹, of the atoms around the reacting bonds alone. A slab's gap and edges are those of the whole thin slab at its k-points, surface states and underside included, so they aren't the material's own. Those points omit Γ, so they can overstate even the slab's gap, and serve only to compare states. Where a molecule has no bound empty level, its LUMO is a state of its box. The dipole is the whole cell's, and is positive where its positive end is on top.", "in_order": [{"state": "the surface before the step", "is": "a minimum", "lengths_Å": {"In10–H97": 1.72}, "stiff_vibrations_per_cm": [1785, 3438], "bonded_neighbours_Å": {"In10": "H97 1.72, N12 2.10, N24 2.21, N7 2.27", "H97": "In10 1.72"}, "bader_charges_e": {"In10": 1.42, "H97": -0.34}, "gap_eV": {"r²SCAN+rVV10": 1.29, "HSE06-D3(BJ)": 1.94}, "band_edges_from_the_vacuum_eV": {"r²SCAN+rVV10": {"highest_filled": -5.31, "lowest_empty": -4.03}, "HSE06-D3(BJ)": {"highest_filled": -5.68, "lowest_empty": -3.74}}, "dipole_e_Å": 0.41}, {"state": "the arriving gas", "is": "a molecule of NH₃", "lengths_Å": {"N99–H100": 1.01}, "stiff_vibrations_per_cm": [1670, 1671, 3473, 3592, 3595], "bonded_neighbours_Å": {"N99": "H100 1.01, H101 1.01, H102 1.01", "H100": "N99 1.01"}, "bader_charges_e": {"N99": -1.05, "H100": 0.35}, "homo_lumo_gap_eV": {"r²SCAN+rVV10": 6.23, "HSE06-D3(BJ)": 6.76}}, {"state": "the adsorbed complex", "is": "a minimum off the path, the lowest that was found with the gas whole and none of the step's bonds parted, which may lie at another site", "energy_eV": -1.67, "lengths_Å": {"N99–H100": 1.01, "N99–In5": 2.26, "H101–In5": 2.65}, "stiff_vibrations_per_cm": [1631, 1676, 1765, 3116, 3177, 3426, 3551], "bonded_neighbours_Å": {"In5": "N4 2.08, N7 2.14, N19 2.16, N99 2.26", "N99": "H100 1.01, H102 1.03, H101 1.04, In5 2.26", "H100": "N99 1.01", "H101": "N99 1.04"}, "bader_charges_e": {"In5": 1.58, "N99": -1.21, "H100": 0.39, "H101": 0.45, "sum over the atoms from the gas": 0.09}, "gap_eV": {"r²SCAN+rVV10": 1.29, "HSE06-D3(BJ)": 1.95}, "dipole_e_Å": 0.73, "other_bonds_since_the_reactants": "In5–N99 formed"}, {"state": "the path's start", "is": "a minimum", "energy_eV": -1.35, "lengths_Å": {"H100–H97": 3.51, "N99–H100": 1.01, "In10–H97": 4.07, "N99–In10": 2.25}, "other_bonds_since_the_reactants": "In14–H97 formed"}, {"state": "the saddle", "is": "a saddle", "energy_eV": 0.03, "lengths_Å": {"H100–H97": 0.78, "N99–H100": 2.12, "In10–H97": 3.87, "N99–In10": 2.08}, "angles_deg": {"N99–H100–H97": 168, "In10–H97–H100": 32}, "imaginary_wavenumber_per_cm": 96, "stiff_vibrations_per_cm": [1539, 3435, 3469, 3567, 3723], "bonded_neighbours_Å": {"In10": "N99 2.08, N12 2.10, N24 2.18, N7 2.25", "H97": "H100 0.78", "N99": "H101 1.01, H102 1.02, In10 2.08", "H100": "H97 0.78"}, "bader_charges_e": {"In10": 1.6, "H97": -0.19, "N99": -1.2, "H100": 0.18}, "gap_eV": {"r²SCAN+rVV10": 1.33, "HSE06-D3(BJ)": 1.99}, "dipole_e_Å": 0.53}, {"state": "the path's end", "is": "a minimum", "energy_eV": -0.05, "lengths_Å": {"H100–H97": 0.76, "N99–H100": 3.04, "In10–H97": 3.66, "N99–In10": 2.07}, "stiff_vibrations_per_cm": [1523, 3439, 3441, 3564, 4154], "bonded_neighbours_Å": {"In10": "N99 2.07, N12 2.10, N24 2.20, N7 2.27", "H97": "H100 0.76", "N99": "H102 1.01, H101 1.02, In10 2.07", "H100": "H97 0.76"}, "bader_charges_e": {"In10": 1.59, "H97": -0.07, "N99": -1.25, "H100": 0.07}, "gap_eV": {"r²SCAN+rVV10": 1.31, "HSE06-D3(BJ)": 2.01}, "dipole_e_Å": 0.52}, {"state": "the surface after the step", "is": "a minimum", "lengths_Å": {"N99–In10": 2.07}, "stiff_vibrations_per_cm": [1518, 3439, 3445, 3572], "bonded_neighbours_Å": {"In10": "N99 2.07, N12 2.09, N24 2.20, N7 2.27", "N99": "H102 1.01, H101 1.02, In10 2.07"}, "bader_charges_e": {"In10": 1.59, "N99": -1.25}, "gap_eV": {"r²SCAN+rVV10": 1.25, "HSE06-D3(BJ)": 1.97}, "band_edges_from_the_vacuum_eV": {"r²SCAN+rVV10": {"highest_filled": -5.19, "lowest_empty": -3.94}, "HSE06-D3(BJ)": {"highest_filled": -5.64, "lowest_empty": -3.67}}, "dipole_e_Å": 0.48}, {"state": "the leaving gas", "is": "a molecule of H₂", "lengths_Å": {"H100–H97": 0.74}, "stiff_vibrations_per_cm": [4432], "bonded_neighbours_Å": {"H97": "H100 0.74", "H100": "H97 0.74"}, "bader_charges_e": {"H97": 0.0, "H100": 0.0}, "homo_lumo_gap_eV": {"r²SCAN+rVV10": 10.91, "HSE06-D3(BJ)": 11.49}}]}, "structures": {"about": "Positions in Å of the reacting groups and the atoms that hold them, with the vacuum along +z. The slab is periodic in its plane, so two bonded atoms may be printed a cell apart. The minima and saddles are r²SCAN+rVV10's.", "the path's start": "N7 5.15 5.02 14.49; In10 7.17 5.89 14.47; N12 7.14 7.95 14.54; In14 11.17 8.63 14.74; N24 8.13 5.05 12.75; H97 10.30 7.92 16.07; N99 8.47 4.82 15.96; H100 8.42 5.09 16.93; H101 9.45 4.95 15.63; H102 8.22 3.83 15.86", "the saddle": "N7 5.17 5.05 14.49; In10 7.26 5.86 14.65; N12 7.12 7.94 14.50; In14 11.34 8.68 14.41; N24 8.13 5.06 12.81; H97 10.27 7.71 16.22; N99 8.42 5.50 16.34; H100 9.84 7.06 16.17; H101 8.78 4.55 16.40; H102 7.92 5.67 17.20", "the path's end": "N7 5.13 5.04 14.46; In10 7.26 5.80 14.68; N12 7.18 7.89 14.55; In14 11.40 8.71 14.35; N24 8.13 5.06 12.80; H97 10.07 7.53 16.24; N99 8.16 4.74 16.20; H100 10.32 6.86 15.99; H101 7.85 3.77 16.17; H102 8.00 5.09 17.14"}, "notes_on_the_results": {"doubts": ["Off the path, the search met a minimum at -1.79 eV in r²SCAN+rVV10, in which bonds have already changed (In10–H97 parted). So there may be an easier way, and no value counts from it.", "At the path's start In10–H97 parted already. No saddle was located for that, and one may lie higher.", "In the adsorbed complex, from which the barrier counts, the gas is bonded to In5 and not to the reacting site. It binds there by 1.67 eV in r²SCAN+rVV10, so much of that value may be its release, and not the reaction's own barrier.", "In its lowest product the fragment is on a neighbouring In atom, and the group's own site is bare, so the reaction energy includes any difference between those sites."]}, "run_times": ["relaxations with the learned potential PET-MAD and D3(BJ) (98 atoms): 25 s on 8 vCPUs (Intel Xeon).", "search for the step's paths with the learned potential PET-MAD and D3(BJ), 2 runs (102 atoms): 1,642 to 2,384 s each on 16 vCPUs (AMD EPYC).", "r²SCAN+rVV10 relaxation in our DFT code, with the learned potential PET-MAD choosing the steps, 11 runs (98 to 102 atoms): 47 to 280 s each on 16 vCPUs (AMD EPYC, Intel Xeon).", "r²SCAN+rVV10 single point in our DFT code, with a search for lower electronic states, 14 runs (98 to 102 atoms): 115 to 380 s each on 16 vCPUs (AMD EPYC, Intel Xeon).", "r²SCAN+rVV10 relaxation of a molecule in our DFT code, with the learned potential PET-MAD choosing the steps, 2 runs (2 to 4 atoms): 12 to 44 s each on 8 vCPUs (AMD EPYC, Intel Xeon).", "r²SCAN+rVV10 single point of a molecule in our DFT code, with a search for lower electronic states, 2 runs (2 to 4 atoms): 13 to 54 s each on 8 vCPUs (AMD EPYC, Intel Xeon).", "r²SCAN+rVV10 search for saddles and their ends in our DFT code, with the learned potential PET-MAD choosing the steps (102 atoms): 1,584 s on 16 vCPUs (Intel Xeon).", "search for the lowest product with the learned potential PET-MAD and D3(BJ), 2 runs (102 atoms): 218 to 256 s each on 16 vCPUs (AMD EPYC).", "rev-vdW-DF2 single point in our DFT code, with a search for lower electronic states, 3 runs (98 to 100 atoms): 106 to 173 s each on 16 vCPUs (AMD EPYC, Intel Xeon).", "RPBE single point in our DFT code, with a search for lower electronic states, 3 runs (98 to 100 atoms): 66 to 143 s each on 16 vCPUs (AMD EPYC, Intel Xeon).", "HSE06-D3(BJ) single point in our DFT code, with a search for lower electronic states, 3 runs (98 to 100 atoms): 21 to 25 s each on one H100.", "ωB97M-V single point in our DFT code, with a search for lower electronic states, 3 runs (98 to 100 atoms): 55 to 64 s each on one H100.", "rev-vdW-DF2 single point of a molecule in our DFT code, with a search for lower electronic states, 2 runs (2 to 4 atoms): 7 to 10 s each on 8 vCPUs (AMD EPYC).", "RPBE single point of a molecule in our DFT code, with a search for lower electronic states, 2 runs (2 to 4 atoms): 6 to 18 s each on 8 vCPUs (AMD EPYC, Intel Xeon).", "HSE06-D3(BJ) single point of a molecule in our DFT code, with a search for lower electronic states, 2 runs (2 to 4 atoms): 11 to 34 s each on 8 vCPUs (AMD EPYC, Intel Xeon).", "ωB97M-V single point of a molecule in our DFT code, with a search for lower electronic states, 2 runs (2 to 4 atoms): 32 to 86 s each on 8 vCPUs (AMD EPYC, Intel Xeon).", "rev-vdW-DF2 single points on 4 structures in our DFT code, with a search for lower electronic states (102 atoms): 469 s on 16 vCPUs (AMD EPYC).", "RPBE single points on 4 structures in our DFT code, with a search for lower electronic states (102 atoms): 336 s on 16 vCPUs (Intel Xeon).", "HSE06-D3(BJ) single points on 4 structures in our DFT code, with a search for lower electronic states (102 atoms): 84 s on one H100.", "ωB97M-V single points on 4 structures in our DFT code, with a search for lower electronic states (102 atoms): 235 s on one H100.", "r²SCAN+rVV10 force constants by finite differences in our DFT code, 5 runs (98 to 102 atoms): 483 to 868 s each on 16 vCPUs (AMD EPYC).", "r²SCAN+rVV10 force constants by finite differences in our DFT code, 2 runs (2 to 4 atoms): 40 to 69 s each on 8 vCPUs (AMD EPYC, Intel Xeon)."]}